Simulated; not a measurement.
{"formula": "Tm3Pt", "space_group": "Pnma", "property": "magnetic moments under pressure", "method": {"name": "r²SCAN, from cells of slightly less and more volume with the shape and atoms relaxed, at 0 K", "program": "our DFT code", "known_error": "In our tests of r²SCAN on three strongly magnetic metals, the net moment's fall with pressure was within 12% of the measured one in two of them, but three times too small in YFe₂, and in 29 crystals whose d ln m/d ln V was 1 or more, another meta-GGA found no magnetic order in half, and typically differed by a factor of two in the rest; none of those tests used our PAW files with 4f in the core."}, "notes": ["The values leave out spin–orbit coupling.", "The remaining notes are on the crystal's structure and ground state.", "Tm is calculated as trivalent, with its 4f electrons held in the core, so their moment and levels are left out. Its PAW file is pslibrary's, regenerated with an added f projector that was set by agreement with VASP.", "The ground state's values with spin–orbit coupling are our DFT code's without it, plus the changes that VASP finds in r²SCAN, since our DFT code can't add it with our PAW files that hold 4f electrons in the core."], "caution": "The crystal's structure or ground state is in some doubt; see the notes after the results.", "structure": {"cell": {"a": 6.935, "b": 9.424, "c": 6.354}, "sites": [["Tm", "4c", 0.0266, 0.25, 0.1304], ["Tm", "8d", 0.1767, 0.0616, 0.6814], ["Pt", "4c", 0.3867, 0.25, 0.9515]], "relaxed_in": "r²SCAN", "starting_structure": "a calculated one from the Materials Project"}, "values": {"log_moment_slope_with_log_volume": null, "hydrostatic_bulk_modulus_GPa": 62.4}, "ground_state": {"method": "r²SCAN", "program": "our DFT code", "energy_above_hull_meV_per_atom": 8, "magnetic_order_without_4f_moments": "ferromagnetic", "kind_of_order_is_decided_in_this_method": false}, "notes_on_the_results": {"notes": ["With 2% less and more volume (steps of 0.02 in ln V), and the shape and atoms relaxed, in the same magnetic order, the pressure changes by +1.30 and −1.19 GPa, which is a bulk modulus of 62.4 GPa. Each 1% of volume changes a by 0.27%, b by 0.51% and c by 0.22%.", "The remaining notes are on the crystal's structure and ground state.", "The magnetic order is undecided, since the lowest states are too close to rank with confidence. DFT often gives a metal weak moments, outside its 4f shells, that the real one lacks, so this one's may not be real. In the real crystal, ordered 4f spins can induce such weak moments, and set their order.", "Its lanthanide's own metal may have a lower magnetic order or stacking than we have counted, which could raise the energy above the hull slightly."]}, "run_times": {"this_property": ["Our DFT code, r²SCAN relaxation in a fixed cell, 6 runs (16 atoms, 240 k-points, spin-polarised): from 2.5 min (2 steps) to 5.1 min (4 steps) on 16 vCPUs (Intel Xeon), summing to 25 min."]}}